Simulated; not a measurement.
{"film": "amorphous Ga₂O₃", "defect": "one added H", "method": "Plane-wave PAW DFT in VASP 6.6.1, with the potentials In_d, Ga_d_GW, Zn, O and H, at 450 eV, in a periodic amorphous cell of about 72 metal atoms, made self-consistent at the one k-point (¼, ¼, ¼). Each run begins with a rough one in PBEsol, which in a charged cell gives a BRMIX warning, as it starts from neutral atoms. Every run is a single point at a structure that r²SCAN relaxed in our DFT code, in a cell that a learned potential had quenched. A defect's structure is a minimum from a search about one site. It needn't be the lowest there, nor its charge the stable one. The cell has one defect for about 100 O, and a uniform background cancels any charge. Its O are matched to the perfect film's by the least movement, which also names any vacant site, and a distance from the defect is from the nearest of that site and its H. r²SCAN and LAK are meta-GGAs, and HSE06 is a screened hybrid. A shift is a core electron's binding energy, as XPS sees it, less its element's mean in the perfect cell. An initial-state shift has no hole, and is that of the depth of r²SCAN's 1s level, for the metals too. A shift with the hole comes from the cost in total energy of taking an electron from one atom's O 1s, In 3d, Ga 2p or Zn 2p shell and out of the cell, while the valence electrons relax, without spin, and the atoms and the other core electrons are held. That cost less the 1s level's depth is set against its mean over eight O, or two atoms of that metal, drawn at random from the perfect cell, and the difference is added to the initial-state shift. A defect's cell is aligned with the perfect one on the levels of the half of the atoms that lie furthest from the defect. The atoms described are any hydroxyl's O, the nearest metal to any H on metal and, where electrons are trapped, the nearby metal or pair of metals whose spheres gain most s electrons in r²SCAN. Beside an H, those must also match the metals that hold the electrons in our DFT code. If that leaves no O or no metal, the most changed one is added, which is that within 4 Å whose 1s level the defect moves most, up or down. In, Ga and Zn count as bonded to O within 2.65, 2.35 and 2.5 Å, and to H within 2.45, 2.2 and 2.25, and H to O within 1.3.", "film's_making": "The film is modelled by 8 cubic, periodic and stoichiometric cells of 180 atoms, with no surface and no hydrogen of their own. A learned potential cooled each from a melt, at 10 K/ps from 1,900 to 700 K, at no pressure. r²SCAN relaxed the cells to zero pressure, though a cube keeps a shear stress of about 1 GPa, and aged them: it put a vacancy (neutral, and +2) or a proton at each O, or a hydride beside each metal atom, relaxed, undid that and relaxed again, and kept any form that was over 0.04 eV lower with no O–O or metal–metal bond. A wider search can still find lower ones. A sputtered or ALD film isn't made so, and its structure may differ.", "known_errors": "An initial-state shift can have the wrong sign beside a defect: in our first 450 or so defects, r²SCAN's hole added 0.4 to 1.0 eV at a hydroxyl, and took 0.3 to 1.0 eV from a metal with trapped electrons, 0.2 ± 0.1 from a hydride's metal and 0.1 ± 0.2 from an O beside a vacancy. Beside a charged defect that was alone, with no free carriers, the shifts would be roughly 0.2 eV higher for each positive charge and lower for each negative one, which can be 100% of them, and that isn't added. The few drawn atoms leave the zero of the shifts with a hole unsure by about 0.04 eV, or 8% of a shift of 0.5 eV. In five defects' cells, a cutoff of 600 eV or four k-points moved r²SCAN's shifts by at most 0.01 eV, or 2% of their mean size. Between gases, such shifts were within about 5% of those of PySCF with all electrons, though each metal had only two or three gases. No larger cell was tried, and no second code has repeated a film.", "lab_check": "Against hydroxyls' measured O 1s shifts in eight crystalline hydroxides and oxyhydroxides, r²SCAN's were 14% (0.16 eV) off on average, mostly too small, which passes our bar of 25%. LAK's and HSE06's were 12% off. In amorphous InGaZnO₄, ZnGa₂O₄ and ZnAl₂O₄, seven separations of O 1s from a metal's line, less the same in that metal's own oxide, were 92% (0.23 eV) off in r²SCAN, which misses that bar, though the sources themselves scatter by 0.1 to 0.3 eV. The shifts of metal–metal bonds in GaSe and InSe had the right sign and were 33% too small, but are too few for a test. No shift at a vacancy or a hydride was checked.", "series": "XPS shifts: added H atoms in amorphous Ga₂O₃", "cell": {"name": "cell 7, site 166", "atoms_with_no_defect": "Ga72 O108", "side_Å": 12.8, "film's_density_g/cm³": 5.26}, "charge": "+1", "hydrogen_is": "a hydroxyl", "atoms_within_4_Å_of_the_defect_or_described_below,_by_their_numbers_in_this_cell,_xyz_in_Å": "H 180: 0.00 0.00 0.00; O 97: 0.32 -0.68 0.62; O 151: -0.54 1.42 -1.16; Ga 53: 1.95 -1.39 -0.01; O 165: -0.71 1.53 1.75; Ga 64: -0.03 2.45 0.29; Ga 20: -0.21 -0.24 2.45; O 166: 1.73 1.88 0.41; Ga 10: -2.14 0.59 -1.40; O 143: 1.23 -1.65 -1.75; O 138: -2.02 -1.28 -1.33; Ga 27: -1.65 -2.45 0.09; O 176: -2.01 -1.47 1.76; Ga 42: 2.65 1.44 -1.17; O 102: 3.31 -0.23 -0.49; O 154: 1.50 0.40 3.03; Ga 16: 1.03 -0.40 -3.34; Ga 7: 2.38 1.69 2.10; O 115: -0.37 -3.44 1.00; O 170: 2.22 -2.52 1.40; O 106: -3.53 1.03 -0.28; O 136: 1.50 3.04 -1.85; O 88: 2.48 0.69 -2.92; O 174: -0.64 -1.22 -3.72", "atoms": [{"line": "O 1s of atom 97", "is": "a hydroxyl's O", "neighbours_(and_how_many_O_each_metal_has)": "Ga at 1.88 Å (4 O), Ga at 1.96 Å (6 O); H at 0.978 Å", "from_the_defect_Å": 0.98, "in_the_perfect_film": "Ga at 1.83 Å (4 O), Ga at 1.89 Å (6 O), Ga at 2.07 Å (5 O)", "moved_from_there_Å": 0.3, "initial-state_shift_in_r²SCAN_eV": 0.75, "of_which_the_change_from_the_perfect_film_eV": 1.37, "shift_with_the_hole_eV": {"r²SCAN": 1.3, "LAK": 1.42, "HSE06": 1.29}}, {"line": "Ga 2p of atom 20", "is": "the most changed metal within 4 Å", "neighbours": "O at 1.91, 1.91, 1.95, 1.96, 1.98 and 2.29 Å; nearest metal Ga at 2.88 Å", "from_the_defect_Å": 2.48, "in_the_perfect_film": "O at 1.89, 1.92, 1.94, 2.00, 2.01 and 2.25 Å; nearest metal Ga at 2.90 Å", "moved_from_there_Å": 0.1, "initial-state_shift_in_r²SCAN_eV": -0.25, "of_which_the_change_from_the_perfect_film_eV": 0.29, "shift_with_the_hole_eV": {"r²SCAN": -0.21, "LAK": -0.18, "HSE06": -0.22}}], "other_atoms_within_4_Å": {"columns": "the atom (and its neighbours), its distance from the defect in Å, its initial-state shift in r²SCAN, and the change in that from the perfect film, in eV", "rows": ["O 151 (Ga2, was Ga3) 1.91 -0.06 -0.07", "Ga 53 (4 O) 2.39 0.23 0.28", "O 165 (Ga3) 2.43 -0.32 0.11", "Ga 64 (4 O) 2.46 -0.03 0.12", "O 166 (Ga3) 2.59 0.14 0.01", "Ga 10 (4 O) 2.63 0.06 -0.02", "O 143 (Ga3) 2.70 0.34 0.15", "O 138 (Ga3) 2.73 0.29 0.17", "Ga 27 (4 O, was 5 O) 2.95 0.12 0.23", "O 176 (Ga4) 3.04 0.10 0.26", "Ga 42 (5 O) 3.24 0.19 0.07", "O 102 (Ga3) 3.35 0.13 0.06", "O 154 (Ga3) 3.41 0.02 -0.01", "Ga 16 (5 O) 3.51 0.24 0.06", "Ga 7 (4 O) 3.60 -0.36 -0.04", "O 115 (Ga3) 3.60 -0.21 0.27", "O 170 (Ga3) 3.64 -0.16 0.18", "O 106 (Ga3) 3.69 0.25 0.07", "O 136 (Ga3) 3.86 -0.14 0.20", "O 88 (Ga3) 3.89 0.20 0.08", "O 174 (Ga4) 3.97 0.22 0.04"]}, "initial-state_shifts_in_r²SCAN_of_the_cell's_107_O_other_than_a_hydroxyl's": {"mean_change_from_the_perfect_film_of_the_14_within_4_Å_eV": 0.11, "greatest_eV": {"here": 0.88, "at_the_same_sites_in_the_perfect_film": 0.9}, "number_over_+0.8_eV": {"here": 4, "at_the_same_sites_in_the_perfect_film": 2}}, "rough_addition_to_the_shifts_beside_the_defect_if_it_were_alone,_with_no_background_or_free_carriers,_as_a_point_charge_in_the_film's_calculated_static_permittivity_eV": 0.24, "mean_seconds_for_one_hole_on_16_vCPUs,_with_the_last_two_starting_from_r²SCAN's_orbitals": {"the start in PBEsol": 244, "r²SCAN": 287, "LAK": 280, "HSE06": 2245}, "run_times": ["r²SCAN ground state, with core levels and field gradients, in VASP, 2 runs (180 to 181 atoms): 590 to 1,113 s each on 16 vCPUs (AMD EPYC).", "single points with a core hole in r²SCAN, then LAK, then HSE06, in VASP, 2 runs (181 atoms): 2,992 to 3,125 s each on 16 vCPUs (Intel Xeon).", "LAK ground state, with core levels and field gradients, in VASP (181 atoms): 726 s on 16 vCPUs (AMD EPYC).", "HSE06 ground state, with core levels and field gradients, in VASP (181 atoms): 2,739 s on 16 vCPUs (Intel Xeon)."]}